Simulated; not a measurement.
{"formula": "RbLiPuCl5", "space_group": "C2/c", "property": "refractive index and optical absorption", "method": {"name": "r²SCAN+rVV10 by independent particles, moved to HSE06's gap, without excitons, local fields, phonons or spin–orbit coupling", "program": "dft", "known_error": "We have no test on magnets, and in our tests on 54 other crystals with direct gaps over 1.2 eV, it missed the refractive index measured below the gap by 3% on average."}, "notes": ["Spin–orbit coupling, which is left out, splits a partly filled f shell, and may change the gap and this spectrum markedly.", "The onsets share the error of HSE06's gap. We have no test on such magnets, and in our tests on four magnetic dioxides of actinides HSE06 missed the measured gap by 0.3 eV on average.", "Coordinates of k are in the reciprocal axes of the conventional cell.", "The remaining notes are on the crystal's structure and ground state.", "A partly filled 5f shell has several states in r²SCAN, and a calculation can end in one that is up to 0.1 eV per atom above the lowest, with another gap and another ranking of the magnetic orders.", "r²SCAN puts the filled 5f levels of plutonium too high and the empty ones too low, so the real gap may be much wider than r²SCAN's, as it was by 1.5 to 2 eV in our tests of three dioxides.", "With spin–orbit coupling a gap in r²SCAN+rVV10 is usually too narrow, so it needn't be nearer the real one than the gap without.", "r²SCAN+rVV10 can choose the wrong magnetic order, or give one to a crystal that really has none."], "caution": "Some of these results are doubtful; see the notes after them.", "structure": {"cell": {"a": 8.677, "b": 12.113, "c": 9.863, "beta": 110.84}, "sites": [["Rb", "4e", 0, 0.358, 0.25], ["Li", "4e", 0, 0.6887, 0.25], ["Pu", "4a", 0, 0, 0], ["Cl", "4e", 0, 0.095, 0.25], ["Cl", "8f", 0.1137, 0.2007, 0.6134], ["Cl", "8f", 0.1861, 0.4269, 0.937]], "relaxed_in": "r²SCAN+rVV10", "starting_structure": "a calculated one from the Alexandria database"}, "values": {"refractive_index_at_long_wavelengths": 1.61, "electronic_permittivity": 2.6, "refractive_index_at_589_nm": 1.63, "refractive_index_at_589_nm_by_polarisation": {"at 27° from a": 1.63, "at 48° from c": 1.63, "along b": 1.64}, "birefringence_at_long_wavelengths": 0.013, "birefringence_at_589_nm": 0.01, "abbe_number": 45, "onset_of_direct_absorption_at_1_per_μm_eV": 3.63, "onset_above_band_gap_eV": 0.12, "onset_of_direct_absorption_at_10_per_μm_eV": 6.23, "direct_absorption_at_589_nm_per_μm": 0, "efficiency_of_an_ideal_solar_cell_0.5_μm_thick_by_direct_absorption_percent": 0.5}, "ground_state": {"method": "r²SCAN+rVV10", "program": "dft", "energy_above_hull_meV_per_atom": 66, "magnetic_order": "ferromagnetic", "kind_of_order_is_decided_in_this_method": false}, "notes_on_the_results": {"notes": ["Every transition is moved up by 2.50 eV, which makes the least direct gap 3.53 eV, as in HSE06. The band gap in HSE06 is 3.51 eV, and without phonons nothing is absorbed between the two.", "The transition across r²SCAN+rVV10's least direct gap, at the zone-boundary point k = (0, 1, 0), is forbidden or nearly so: its Kane energy 2|p|²/m is under 0.01 eV. No transition at that point up to 3.0 eV higher has a mean Kane energy of 1 eV.", "Some polarisation reaches 1 per μm at 3.59 eV, but from 4.54 to 5.67 eV none does, and only at 5.84 eV do they all. The first polarisation lies along c and the last nearly perpendicular to the ab plane, 11° apart. In between, the strongest absorption falls back to 0.00 per μm, at 4.82 eV.", "Up to 11 eV, the mean ε₂, smoothed by 0.1 eV, has 5 peaks, of which the lowest in energy and the most prominent are 0.17 at 4.4 eV, 1.1 at 6.5 eV, 2.3 at 9.1 eV and 2.8 at 10.0 eV.", "The shift exceeds the gap that it corrects, so the strength of the absorption near the edge is uncertain. Where that absorption is strong, the index is uncertain too, even at long wavelengths. In a magnet one shift for all transitions is crude, and those within an ion's own shell, which colour many such crystals, are missing. With Pu, spin–orbit coupling could lower the edge by anything from almost nothing to about 1.2 eV, and no value from this spectrum is corrected for that. If p, d or f levels of Pu form a band edge, spin–orbit coupling mixes them, which can brighten a weak or forbidden transition, though not one that parity forbids, and can shrink the spread between polarisations. r²SCAN+rVV10 misplaces the f levels of Pu, so the transitions from or to them are unreliable.", "A weaker band lies below the main absorption, and the onset at 1 per μm may be either's.", "The remaining notes are on the crystal's structure and ground state.", "The ground state's moments on plutonium are the spins alone, without the orbital moments that spin–orbit coupling brings. The real moments on plutonium, and their order, may be quite different, or they may vanish.", "The magnetic order is undecided, since the lowest states are too close to rank with confidence."]}, "run_times": {"this_property": ["HSE06 single point with band energies, 2 runs (16 atoms, 18 k-points, bands at 4 k-points, spin-polarised): 7.2 to 16 min each on 16 vCPUs (Intel Xeon).", "PBEsol+U single point, 2 runs (16 atoms, 9 k-points, spin-polarised): 8 to 47 s each on 4 vCPUs.", "PBEsol+U search for the lowest filling of the orbitals (16 atoms, 9 k-points, spin-polarised, light settings): 50 s on 4 vCPUs (AMD EPYC).", "r²SCAN+rVV10 single point with independent-particle optics, 2 runs (16 atoms, 96 k-points, spin-polarised): 1.9 min (1 k-point for the optics, 50 empty bands) and 19 min (109 empty bands, k·p interpolation between the k-points) on 16 vCPUs.", "Together these used 12 vCPU-hours."]}}